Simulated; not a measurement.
{"formula": "MgCoAs", "space_group": "Pnma", "property": "electric field gradients and quadrupole couplings", "method": {"name": "r²SCAN", "program": "our DFT code", "known_error": "In our tests on 74 crystals, none a known magnet or with a U, 83 quadrupole couplings lay typically 10% from the measured ones, but small ones can be far off, and in four salts with nearly degenerate d orbitals Fe's Mössbauer splittings were mostly 1.6 to 3 times too large."}, "notes": ["The gradients are for atoms at rest. Vzz is the tensor's principal value of largest size. A coupling is the size of eQVzz/h, for the isotope's tabulated quadrupole moment Q (Stone, IAEA, INDC(NDS)-0833, 2021).", "The gradients are those of the magnetic state, whose order, uneven filling of the orbitals or slight distortion can give a site a gradient or an asymmetry that the structure's symmetry forbids. Where it makes a site's atoms differ, the largest is given. An NQR line leaves out the hyperfine field of that order, which would split it.", "The remaining notes are on the crystal's structure and ground state.", "r²SCAN puts the magnetic metals Cr, Fe and Co too low in energy beside many of their compounds, so one that has been made can seem unstable, most of all where that element is among its competing phases.", "r²SCAN can give a metal moments that are too large, or that the real one lacks, and can choose the wrong order."], "caution": "Some of these results are doubtful; see the notes after them.", "structure": {"cell": {"a": 6.461, "b": 3.953, "c": 6.887}, "sites": [["Mg", "4c", 0.0045, 0.25, 0.1832], ["Co", "4c", 0.144, 0.25, 0.5558], ["As", "4c", 0.2829, 0.25, 0.8808]], "relaxed_in": "r²SCAN", "starting_structure": "a calculated one from the Alexandria database"}, "values": {"sites": {"Mg": {"Vzz_1e21_V_per_m2": -0.87, "asymmetry": 0.31, "isotope": "25Mg", "quadrupole_coupling_size_MHz": 4.17, "highest_NQR_line_MHz": 1.23}, "Co": {"Vzz_1e21_V_per_m2": 4.27, "asymmetry": 0.79, "isotope": "59Co", "quadrupole_coupling_size_MHz": 43.3, "highest_NQR_line_MHz": 8.67}, "As": {"Vzz_1e21_V_per_m2": 4.23, "asymmetry": 0.58, "Vzz_axis": "at 84° to its shortest bond (to Co)", "isotope": "75As", "quadrupole_coupling_size_MHz": 31.8, "highest_NQR_line_MHz": 16.8}}}, "ground_state": {"method": "r²SCAN", "program": "our DFT code", "energy_above_hull_meV_per_atom": 131, "magnetic_order": "antiferromagnetic"}, "repeats": [{"of": "a calculation of field gradients", "report": ["Electric field gradients at As, by VASP in r²SCAN, for the crystal at rest. Vzz is the tensor's principal value of largest size, in 10²¹ V/m², and η its asymmetry. C_Q is the size of eQVzz/h, for ⁷⁵As, which has spin 3/2 and Q = +311 mb. Every atom is held where it was in our DFT code's calculation of the field gradients.", "As: Vzz = +3.99 at 84° to its shortest bond (to Co) and η = 0.56, so ⁷⁵As has C_Q = 30.0 MHz and its NQR line at 15.7 MHz.", "Vzz at other sites: Mg −1.00, Co +3.99 (with η = 0.81, so of unsure sign).", "In our tests in r²SCAN, gradients of over 10²¹ V/m² differed between the two codes by 2.5% in the median, and by 14% or more at one site in ten.", "The number of sites follows from the structure, which the repeat holds, so it isn't checked."]}], "notes_on_the_results": {"notes": ["By Löwdin's projections, As's p orbital along the axis of Vzz holds 1.46 electrons, and the two across it 1.45 each on average. These counts move charge from anions to cations, so they compare only between sites with like neighbours, and to about 0.03 electron. In our tests an imbalance of under 0.2 electron followed the gradient poorly.", "At Mg and Co, a coarser mesh of k-points may change the gradient by up to a quarter, or by 0.04 × 10²¹ V/m² where it is small.", "The remaining notes are on the crystal's structure and ground state.", "Another structure of this formula, one from Alexandria in space group P4/nmm, lies 26 meV per atom below the crystal."]}, "run_times": {"this_property": ["Our DFT code, r²SCAN single point with electric field gradients, 2 runs (12 atoms, spin-polarised): 59 s (540 k-points) and 2.5 min (1,078 k-points) on 16 vCPUs (AMD EPYC).", "Our DFT code, r²SCAN single point (12 atoms, 540 k-points, spin-polarised): 93 s on 16 vCPUs (AMD EPYC).", "Together these used 80 vCPU-minutes."]}}